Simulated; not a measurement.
{"film": "amorphous In–Ti oxide (In:Ti = 5:1)", "defect": "one H in an oxygen vacancy", "series": "Single H atoms in oxygen vacancies in amorphous In–Ti oxide (In:Ti = 5:1), from site to site", "method": "Plane-wave PAW DFT in our DFT code, at the one k-point (¼, ¼, ¼) and at the film's own fixed lattice. r²SCAN found the structures, with the middle of a smooth cutoff at 330 eV in the searches and then at 540 eV. HSE06, DD-PBE0 and HISS are single points at those structures, at 510 eV. DD-PBE0 has 1/ε∞ = 0.24 of exact exchange, by the film's calculated ε∞, and HISS is a double range-separated hybrid. An even number of electrons was relaxed without spin, and then tested for a lower magnetic state in r²SCAN, but in the hybrids' single points only at saddles with a narrow gap, and where Ti has about a fifth or more of r²SCAN's highest filled level. \"HSE06, relaxed\" is no single point, but has each structure converged again in HSE06. At each charge DFT relaxed starting structures about the site, and for a full shell that stayed there a learned potential proposed more. The lowest form at the site was taken, which needn't be the lowest in the cell. Where hops were searched, it then settled, step by step, into any lower minimum that it reaches with its electrons kept, either over less than 0.2 eV or, if that minimum is no hop away, by a way no higher than its lowest hop. Values are for the settled form unless they say otherwise. No search was made for single electrons on one or two Ti ions, which r²SCAN may not hold. Only forms with the H on metal were searched, and a hydroxyl beside trapped electrons may lie lower, as one did by 1.1 eV in r²SCAN in a cell of amorphous SnO₂. Further electrons count as the defect's if a metal within 4.2 Å of the H has a good share of them, so their trap may be a new bond beside it. Some starts at −1 moved metals, an O or the H by 1 to 3 Å to make room for one, and how fast such a form arises is unknown. The learned potential followed up only the first round of those starts, and only where that gave a new or lower form. A formation energy has the Fermi level at the conduction edge, counts O from ½O₂ and H from ½H₂ at rest, and has Kumagai and Oba's correction for a charge's images. A level (q/q′) is the Fermi level at which those charges tie. Levels are counted from the same method's conduction edge in the perfect cell, with its atoms at rest, so a negative one is in the gap and a positive one in the band. That edge is at Γ, from a 2×2×2 mesh. Electrons that spread over more than a quarter of the atoms are the band's, and give no value. Atoms' shares and charges, lengths and harmonic wavenumbers are r²SCAN's. A free energy adds the ideal gas and three modes for each atom that comes or goes, and no other change in the film's vibrations or edges. To see whether the glass itself had relaxed, each full shell's form was undone, with any missing O put back in the best of up to 25 holes. A form one hop away wasn't, and may include such a gain. It's the end of one of the lowest few hops, and others may end lower. A metal counts as bonded to O and to H within 2.65 and 2.45 Å for In and 2.55 and 2.3 Å for Ti. A bond to O is broken or made if it passes that by 0.15 Å on both sides. Coordinates are in Å from the O, the vacant site, the H or the middle of two H.", "film's_making": "The film is modelled by 6 cubic and periodic cells of 155 atoms, with no surface and no hydrogen of their own. They're fully oxidised (In at +3, Ti at +4), so no cation dopes them, and they have no carriers. A learned potential cooled each from a melt, at 30 K/ps from 1,900 to 700 K, at no pressure. Its cations began mixed at random, and cells so small can't show whether they would separate. 1 more of this film's cells was dropped for beginning to crystallise. r²SCAN relaxed the cells to zero pressure, though a cube keeps a shear stress, mostly of 1 to 2 GPa, and aged them: it put a vacancy (neutral, and +2) or a proton at each O, or a hydride beside each metal atom, relaxed, undid that and relaxed again, and kept forms that were over 0.04 eV lower with no O–O or metal–metal bond. A wider search can still find lower ones. A sputtered or ALD film isn't made so, and its structure may differ.", "known_errors": "A random sample of defects was repeated, across some tens of amorphous oxides of In or Sn with various other cations. At the same structures, 34 r²SCAN levels differed in VASP by 0.03 eV, and 70 formation energies by 0.05 (root mean squares; 2 and 4% of the gap). From each method's conduction edge, 136 levels lay on average 0.53 eV higher in r²SCAN than in the RPA with G₀W₀'s edge, and 0.38 higher in HSE06 (20 and 14% of G₀W₀'s gap). DD-PBE0's and HISS's differed from the RPA's by 2 and 4% of it (root mean squares), though their gaps are 19 and 23% wider. None of those was a one-electron level, or that of a hydroxyl's own search. The following tests are of the same methods in amorphous In–Ga–Zn oxides, and not in this film. At 34 sites r²SCAN's search was repeated with twice the effort and another seed. Of their 60 forms, 49 kept their energy within 0.05 eV. Seven came out lower, by up to 0.4 eV (about 30% of r²SCAN's gap), and four higher, by up to 0.75. Forms in five compositions were relaxed again in cells eight times as large, in r²SCAN at the lower cutoff and with no new search. Some bare vacancies then gave their electrons to the band, and fell by 0.4 to 1.5 eV (30% of r²SCAN's gap or more), so the small cell can hold forms that a film wouldn't. They were all three neutral ones whose filled level lay within 0.3 eV of the conduction edge, three of 13 from there to 0.7, and seven of nine at +1 within 0.6, but none of 13 deeper forms. With electrons kept at the defect, 39 levels moved by 0.05 eV (root mean square; 4% of that gap), and 81 formation energies by 0.06, but 20 others, in which more than five atoms move over 0.5 Å, by 0.18 (15%). Those tests were made before starts that rearrange the film were added at −1. With about twice the starts, that form's energy then stayed within 0.05 eV at 11 of 16 sites, fell at two, by up to 0.7 eV (about half of r²SCAN's gap), and rose at three, by up to 0.5. In cells eight times as large, 20 forms with two electrons trapped beside one H were relaxed again too. Five of the nine whose filled level lay over r²SCAN's conduction edge or within 0.3 eV of it gave them to the band, but none of 11 deeper ones. With their electrons kept, their levels moved by 0.05 eV (root mean square; 3% of r²SCAN's gap).", "lab_check": "Nothing that this method gives for defects in this film has been checked against measurements. Against six measured amorphous oxides with Sn or Mg, HSE06's gaps were on average 31% too narrow, and HISS's and DD-PBE0's 12 and 15% off (root mean squares). What follows is of the same method in oxides of In, Ga and Zn alone. We found no measured thermodynamic level or formation energy of this defect in an amorphous film, so those and their trends with composition are unchecked. In crystalline ZnO, r²SCAN makes H on an O site a shallow donor, as is observed. Five of hydrogen's harmonic wavenumbers in crystalline ZnO and In₂O₃ were 5.3% from measured ones in r²SCAN (root mean square, with the stretches' anharmonicity taken out), which just misses our bar of 5%. This defect's two were 8% low and 5% high. HSE06's gap of amorphous InGaZnO₄ is 21% under measured ones, and DD-PBE0's and HISS's are 8 to 9% over.", "cell": {"atoms": "In50 Ti10 O95", "side_Å": 12.68, "film's_density_g/cm³": 6.37}, "site": "cell 6, site 74 (In4), an O that was chosen at random, apart from its cell's others", "that_O_in_the_perfect_film": {"its_metals_(and_how_many_O_each_has)": "In at 2.07 Å (5 O), In at 2.27 Å (6 O), In at 2.30 Å (6 O), In at 2.31 Å (6 O)", "Bader_charge_e": -1.29, "electron's_potential_energy_over_the_mean_at_O_eV": -0.27, "atoms_within_3.5_Å_xyz": "O 0.00 0.00 0.00; In -1.08 1.76 0.15; In 2.24 0.34 -0.10; In -0.13 -0.96 2.09; In -0.87 -2.05 -0.62; O 1.85 -0.10 2.07; O -1.96 -1.78 1.19; O 0.61 -2.72 0.84; O -0.74 -1.20 -2.56; In 0.02 0.71 -2.87; O -0.22 2.51 -1.72; O 2.08 0.25 -2.34; O 2.03 2.48 -0.35; O -2.89 1.00 1.28; O -0.41 2.85 1.77; O 2.91 -1.62 -0.62"}, "cell's_gap_eV": {"r²SCAN": 1.66, "HSE06": 2.58, "DD-PBE0": 3.19, "HISS": 3.45, "HSE06, relaxed": 2.62}, "calculated_static_permittivity_in_the_correction": 18.1, "charges": [{"charge": "+1", "starting_structures": "28", "hydrogen_is": "H on metal", "hydrogen": [{"nearest_O_Å": 2.431, "its_metals": "In at 1.81 Å (5 O), In at 2.26 Å (5 O)", "Bader_charge_e": -0.44}], "has_settled_at_another_O_site": {"its_metals_(and_how_many_O_each_has)": "In at 2.12 Å (5 O), In at 2.13 Å (6 O), In at 2.20 Å (6 O)", "Bader_charge_e": -1.29, "electron's_potential_energy_over_the_mean_at_O_eV": 0.69}, "from_the_chosen_site_Å": 1.27, "film's_change": {"furthest_move": "O by 1.60 Å", "move_over_0.5_Å": "6 O and 1 In", "bonds_broken": "3 In–O", "bonds_made": "5 In–O"}, "atoms_within_3.5_Å_xyz": "H 0.00 0.00 0.00; In 1.58 -0.07 -0.88; In -1.03 -1.27 1.56; O -2.24 -0.91 -0.26; In -2.14 1.22 -0.47; O 0.67 -0.53 2.50; O 1.12 2.16 -1.12; O 0.98 -2.27 -1.54; O 2.51 -1.50 0.72; O -1.49 2.42 1.08; O -0.50 -3.05 0.41; In -1.23 -2.46 -1.48; O 1.23 -0.08 -3.04; O -1.27 2.00 -2.28; Ti 2.42 -0.63 2.38", "H's_wavenumbers_cm⁻¹": [1474, 699, 628], "formation_energy_eV": {"r²SCAN": 3.05, "HSE06": 2.95, "DD-PBE0": 3.23, "HISS": 3.57, "HSE06, relaxed": 2.92}, "of_which_the_images'_correction_in_r²SCAN_eV": 0.09, "formation_energy_at_the_chosen_site,_before_it_settles_eV": {"r²SCAN": 3.09, "HSE06": 2.9, "DD-PBE0": 3.19, "HISS": 3.41, "HSE06, relaxed": 2.91}, "to_add_for_a_free_energy_eV": {"note": "Those two gases can't be in equilibrium together. In H₂, water sets a far lower potential for O, which wasn't calculated."}}, {"charge": "0", "starting_structures": "10, of which 9 gave electrons to the conduction band", "hydrogen_is": "H on metal", "hydrogen": [{"nearest_O_Å": 2.72, "its_metals": "In at 1.81 Å (4 O)", "Bader_charge_e": -0.48}], "trapped_electrons": {"of_the_highest_filled_level": "In with 4 O has 19% (and gains 0.37 e), In with 4 O has 12% (and gains 0.25 e)", "closest_of_those_metals": "In–In at 3.17 Å, against 3.01 in the perfect film"}, "from_the_chosen_site_Å": 0.38, "film's_change": {"furthest_move": "O by 2.15 Å", "move_over_0.5_Å": "1 O and 1 In", "bonds_broken": "3 In–O", "bonds_made": "2 In–O"}, "trapped_electrons'_Kohn–Sham_level_eV": {"r²SCAN": -0.05, "HSE06": -0.44, "DD-PBE0": -1.04, "HISS": -0.87, "HSE06, relaxed": -0.49}, "formation_energy_eV": {"r²SCAN": 5.24, "HSE06": 5.01, "DD-PBE0": 5.01, "HISS": 5.43, "HSE06, relaxed": 5.03}}, {"charge": "−1", "starting_structures": "113, of which 62 gave electrons to the conduction band and 16 trapped their charge elsewhere in the film", "hydrogen_is": "H on metal", "hydrogen": [{"nearest_O_Å": 2.481, "its_metals": "In at 1.75 Å (4 O), In at 2.17 Å (5 O)", "Bader_charge_e": -0.42}], "trapped_electrons": {"of_the_highest_filled_level": "In with 4 O has 30% (and gains 0.86 e), In with 5 O has 7% (and gains 0.13 e)", "closest_of_those_metals": "In–In at 3.10 Å, against 3.38 in the perfect film"}, "from_the_chosen_site_Å": 1.48, "film's_change": {"furthest_move": "O by 1.17 Å", "move_over_0.5_Å": "3 O", "bonds_broken": "2 In–O", "bonds_made": "2 In–O"}, "atoms_within_3.5_Å_xyz": "H 0.00 0.00 0.00; In 1.36 0.23 -1.09; In -1.15 -1.18 1.42; O 0.54 -0.49 2.37; In -2.38 1.20 -0.75; O 0.83 2.39 -1.40; O -0.49 -2.86 0.05; O -2.71 -1.15 -0.02; O 1.85 -1.85 -1.51; O -1.81 2.56 0.86; O 0.90 0.06 -3.19; In -1.88 -2.35 -1.50; Ti 2.30 -0.49 2.41; O 2.72 1.21 1.65; O 2.71 -1.73 1.16", "H's_wavenumbers_cm⁻¹": [1642, 650, 521], "trapped_electrons'_Kohn–Sham_level_eV": {"r²SCAN": -0.24, "HSE06": -0.67, "DD-PBE0": -1.26, "HISS": -1.05, "HSE06, relaxed": -0.78}, "formation_energy_eV": {"r²SCAN": 4.45, "HSE06": 3.97, "DD-PBE0": 3.7, "HISS": 3.93, "HSE06, relaxed": 3.93}, "of_which_the_images'_correction_in_r²SCAN_eV": 0.04, "to_add_for_a_free_energy_eV": {"note": "Those two gases can't be in equilibrium together. In H₂, water sets a far lower potential for O, which wasn't calculated."}}], "level_(+1/−1)_from_the_conduction_edge_eV": {"r²SCAN": 0.7, "HSE06": 0.51, "DD-PBE0": 0.23, "HISS": 0.18, "HSE06, relaxed": 0.5}, "stable_charge_at_the_conduction_edge,_before_any_hop": {"r²SCAN": "+1", "HSE06": "+1", "DD-PBE0": "+1", "HISS": "+1", "HSE06, relaxed": "+1"}, "those_methods_agree_on_it": true, "formation_energy_of_this_site's_vacancy_with_no_H,_before_any_settling_elsewhere,_by_charge_eV": {"0": {"r²SCAN": 3.23, "HSE06": 2.76, "DD-PBE0": 2.76, "HISS": 3.05, "HSE06, relaxed": 2.67}}, "energy_of_filling_it_from_H₂,_for_each_H,_with_electrons_at_the_conduction_edge_eV": {"from charge 0 to +1": {"r²SCAN": -0.15, "HSE06": 0.14, "DD-PBE0": 0.43, "HISS": 0.36, "HSE06, relaxed": 0.24}}, "notes": ["At charge +1, it settled outside the places or the bonding that were searched, and the values are for where it went.", "At charge +1, the film doesn't go back once the defect is undone, but in r²SCAN stays 0.24 eV over where it began.", "At charge 0, in r²SCAN, HSE06 and relaxed HSE06, the highest filled level lies over the conduction edge or within 0.6 eV of it, so in a larger cell the band may take its electrons.", "At charge 0, the form given is a separate and much higher structure, and not the lowest charge's form with one electron fewer, so no level is taken from it.", "At charge −1, in r²SCAN, the highest filled level lies over the conduction edge or within 0.3 eV of it, so in a larger cell the band may take its electrons."], "note_on_the_runs": "A run of rough relaxations has up to four, with the time of all and the steps of the longest.", "run_times": ["rough r²SCAN relaxations of a search, in our DFT code, 72 runs (155 atoms): 88 to 4,435 s each on 4 vCPUs (AMD EPYC, AMD EPYC 9755, Intel Xeon).", "relaxations with a learned potential, and not DFT, 2 runs (155 atoms): 9 to 12 s each on one shared H100.", "r²SCAN relaxation and single point, in our DFT code, 7 runs (155 atoms): 236 to 1,092 s each on 8 vCPUs (AMD EPYC, AMD EPYC 9755, Intel Xeon).", "single points in HSE06, DD-PBE0, HISS, with the search for lower states, in our DFT code, 6 runs (155 atoms): 43 to 160 s each on one H100.", "HSE06 relaxation and single point, in our DFT code, 6 runs (155 atoms): 24 to 38 s each on one H100.", "r²SCAN force constants by finite differences, in our DFT code, 3 runs (155 atoms): 221 to 273 s each on 8 vCPUs (Intel Xeon).", "the molecule O₂ in each method, in our DFT code (2 atoms): 331 s on 8 vCPUs (AMD EPYC 9755).", "the molecule H₂ in each method, in our DFT code (2 atoms): 312 s on 8 vCPUs (Intel Xeon).", "single points in r²SCAN, HSE06, DD-PBE0, HISS, with the search for lower states, in our DFT code (155 atoms): 118 s on one H100.", "single points in HSE06, with the search for lower states, in our DFT code (155 atoms): 712 s on 32 vCPUs (AMD EPYC)."]}